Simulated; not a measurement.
{"formula": "MgF2", "space_group": "P4_2/mnm", "property": "the gap in a hybrid made for molecules, with unscreened exchange at long range", "method": {"name": "a long-range corrected hybrid, starting from the crystal as relaxed in r²SCAN", "program": "dft", "settings": {"hybrid": "LC-wPBE"}, "run_in": "LC-ωPBE", "as_run": ["The DFT code calculated the crystal as relaxed in r²SCAN, with no atom moved, in LC-ωPBE, which has no exact exchange at short range and 100% at long range, on PBE."], "in_general": "CAM-B3LYP (Yanai et al., 2004) and LC-ωPBE (Vydrov and Scuseria, 2006) lack a crystal's screening. Spin–orbit coupling and zero-point motion are left out. Allowing for those, in our tests CAM-B3LYP's gaps were 1 to 3 eV too wide in semiconductors and main-group oxides, and LC-ωPBE's 4 to 5, reaching 5 and 7 with partly filled d shells. CAM-B3LYP was within about 1 eV in alkali halides and alkaline-earth fluorides. The DFT code gives the levels and the moments. Our own scripts find the band edges, taking levels between the k-mesh's points from a like hybrid of shorter range."}, "notes": ["The DFT code calculated the crystal as relaxed in r²SCAN, with no atom moved, in LC-ωPBE, which has no exact exchange at short range and 100% at long range, on PBE."], "structure": {"cell": {"a": 4.622, "c": 3.047}, "sites": [["Mg", "2a", 0, 0, 0], ["F", "4f", 0.3029, 0.3029, 0]], "relaxed_in": "r²SCAN", "starting_structure": "a measured one from the Crystallography Open Database"}, "values": {"band_gap_by_LC-ωPBE_in_eV": 15.3}, "notes_on_the_results": {"notes": ["Band gap (LC-ωPBE): 15.30 eV, direct, at Γ. r²SCAN's own gap is 8.07 eV, and direct."]}, "run_times": {"this_calculation": ["LC-ωPBE single point (6 atoms, 108 k-points): 4 s on 16 vCPUs (Intel Xeon).", "The DFT code, double-range-separated hybrid single point with band energies (6 atoms, 108 k-points, bands at 3 k-points): 9 s on 16 vCPUs (Intel Xeon).", "Together these used 3.5 vCPU-minutes."]}}